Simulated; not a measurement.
{"formula": "ScB2", "space_group": "P6/mmm", "property": "relaxed structure and ground state", "method": {"name": "r²SCAN", "program": "VASP 6.6.1", "in_general": "The crystal is relaxed with density functional theory in VASP, a plane-wave PAW code, using r²SCAN, a meta-GGA functional, with spin. DFT starts from a learned potential's guess (PET-MAD or PET-OMat) where that lies near the starting structure, and from the starting structure too where the guess goes far. A few collinear magnetic orders are tried wherever a moment survives, and the relaxation keeps the starting symmetry unless such an order lowers it. All this is at 0 K, for perfectly ordered crystals, without zero-point energy, spin–orbit coupling, a Hubbard U or long-range dispersion forces. VASP gives the energies, forces and stresses, and our own optimiser moves the atoms and the cell, with the stress corrected for the finite cutoff."}, "structure": {"cell": {"a": 3.143, "c": 3.524}, "sites": [["Sc", "1a", 0, 0, 0], ["B", "2d", "1/3", "2/3", 0.5]], "relaxed_in": "r²SCAN", "starting_structure": "a measured one from the Crystallography Open Database", "before_relaxation": {"space_group": "P6/mmm", "cell": {"a": 3.15, "c": 3.52}, "sites": [["Sc", "1a", 0, 0, 0], ["B", "2d", "1/3", "2/3", 0.5]]}}, "values": {"volume_Å3_per_atom": 10.05, "density_g_per_cm3": 3.67, "formation_energy_eV_per_atom": -0.908, "cohesive_energy_eV_per_atom": 6.36, "band_gap_eV": 0.0, "magnetic_order": "none"}, "measured": ["Measured at an unlisted temperature: a = 3.150 Å and c = 3.520 Å (Inorganic Materials (USSR) 3, 1304, 1967; COD 1510831). The relaxed volume is 0.3% smaller."], "notes_on_the_results": {"notes": ["Relaxed ScB₂: space group P6/mmm, 3 atoms in the primitive cell, 10.05 Å³ per atom, 3.67 g/cm³", "Neighbours: Sc has 12 B at 2.53 Å and 8 Sc (6 at 3.14 and 2 at 3.52 Å). B has 3 B at 1.81 Å and 6 Sc at 2.53 Å.", "Formation energy: −0.908 eV per atom, from hcp Sc (space group P6_3/mmc, ferromagnetic in r²SCAN, unlike the real metal; the moments lower it by about 40 meV per atom) and α-rhombohedral B (space group R-3m).", "Cohesive energy: 6.36 eV per atom, from free atoms. The elements' own are Sc 4.02, B 6.16.", "Magnetism: no moments. No lower state came from starting with parallel spins.", "Band gap (r²SCAN): none, so it is a metal. The density of states at the Fermi level, averaged over about 0.1 eV, is 0.28 per eV per atom."]}, "run_times": {"this_calculation": ["VASP, r²SCAN single point, 3 runs (3 atoms, light settings): from 16 s (900 k-points) to 29 s (900 k-points, spin-polarised) on 4 vCPUs (Intel Xeon), summing to 65 s.", "The learned potential PET-OMat, finite-difference Hessian to precondition DFT's relaxation, 2 runs (3 atoms): 9 to 10 s each on 4 vCPUs (AMD EPYC).", "VASP, r²SCAN relaxation, 2 runs (3 atoms): 42 s (900 k-points, 3 steps) and 62 s (4,335 k-points, 2 steps) on 4 vCPUs (Intel Xeon).", "VASP, r²SCAN single point with band energies (3 atoms, 1,617 k-points, bands at 288 k-points): 58 s on 4 vCPUs (AMD EPYC).", "Together these used 16 vCPU-minutes."]}}